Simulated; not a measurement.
{"formula": "CsLiB2Br8", "space_group": "R-3", "property": "electric field gradients and quadrupole couplings", "method": {"name": "r²SCAN+rVV10", "program": "dft", "known_error": "In our tests on 74 crystals, 83 quadrupole couplings of various elements lay typically 10% from the measured ones, and within 25% four times in five, though small ones can be far off."}, "notes": ["The gradients are for atoms at rest. Vzz is the tensor's principal value of largest size. A coupling is the size of eQVzz/h, for the isotope's tabulated quadrupole moment Q (Stone, IAEA, INDC(NDS)-0833, 2021). A site's number counts its element's sites in the structure's order.", "The remaining notes are on the crystal's structure and ground state.", "The gap of a halide in r²SCAN+rVV10 is typically 25 to 35% too narrow, by our tests."], "values": {"sites": {"Cs": {"Vzz_1e21_V_per_m2": 1.57, "asymmetry": 0.0, "isotope": "133Cs", "quadrupole_coupling_size_MHz": 0.131, "highest_NQR_line_MHz": 0.028}, "Li": {"Vzz_1e21_V_per_m2": 0.0}, "B": {"Vzz_1e21_V_per_m2": -0.123, "asymmetry": 0.0, "isotope": "11B", "quadrupole_coupling_size_MHz": 0.121, "highest_NQR_line_MHz": 0.061}, "Br1": {"Vzz_1e21_V_per_m2": 48.5, "asymmetry": 0.0, "Vzz_axis": "along c (towards a neighbouring B)", "isotope": "79Br", "quadrupole_coupling_size_MHz": 362, "highest_NQR_line_MHz": 181}, "Br2": {"Vzz_1e21_V_per_m2": 47.6, "asymmetry": 0.2, "Vzz_axis": "towards a neighbouring B", "isotope": "79Br", "quadrupole_coupling_size_MHz": 355, "highest_NQR_line_MHz": 179}}}, "structure": {"cell": {"a": 6.397, "c": 27.923}, "sites": [["Cs", "3a", 0, 0, 0], ["Li", "3b", 0, 0, 0.5], ["B", "6c", 0, 0, 0.2483], ["Br", "6c", 0, 0, 0.3206], ["Br", "18f", -0.001, 0.3007, 0.2252]], "relaxed_in": "r²SCAN+rVV10", "starting_structure": "a calculated one from the Alexandria database"}, "ground_state": {"method": "r²SCAN+rVV10", "program": "dft", "energy_above_hull_meV_per_atom": 15, "magnetic_order": "none"}, "notes_on_the_results": {"notes": ["By Löwdin's projections, Br1's p orbital along the axis of Vzz holds 1.40 electrons, and the two across it 1.87 each on average; Br2's p orbital along the axis of Vzz holds 1.42 electrons, and the two across it 1.91 each on average. These counts move charge from anions to cations, so they compare only between sites with like neighbours, and to about 0.03 electron. In our tests such counts followed large changes of a gradient, but not always those of about 10%.", "At Li, Vzz is under 0.005 in size, and is counted as zero."]}, "run_times": {"this_property": ["r²SCAN+rVV10 single point with electric field gradients (12 atoms, 196 k-points): 7 s on 16 vCPUs (Intel Xeon).", "r²SCAN+rVV10 single point (12 atoms, 196 k-points): 11 s on 16 vCPUs (Intel Xeon).", "Together these used 4.8 vCPU-minutes."]}}